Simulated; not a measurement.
{"formula": "GaGeF5", "space_group": "Immm", "property": "infrared spectrum", "method": {"name": "r²SCAN, from the harmonic vibrations at Γ and the Born charges", "program": "dft", "known_error": "In our tests of r²SCAN on 200 measured infrared and Raman lines of 41 crystals, half of the frequencies were within 1.6% and nine in ten within 7%, soft ones worst, but no intensity was compared with a measurement."}, "notes": ["By symmetry, the optical modes are 2Ag + B1g + B2g + 2B3g, seen in Raman spectra alone; and 4B1u + 4B2u + 4B3u, seen in infrared spectra alone.", "Only a few kinds of bond are examined in naming a mode's motion, so it may also stretch others.", "The lines are at their harmonic, transverse frequencies, and a negative one is imaginary. Stability away from Γ wasn't calculated. Intensities are areas, averaged over directions and for a mole of the formula as it's written. A relative one has the largest as 100, and is null where symmetry forbids the line. Brackets give the direction of the field that is absorbed. Only the main shares of the kinetic energy are given.", "The remaining notes are on the crystal's structure and ground state.", "The gap of a halide in r²SCAN is typically 25 to 35% too narrow, by our tests."], "caution": "Some of these results are doubtful; see the notes after them.", "structure": {"cell": {"a": 3.815, "b": 6.523, "c": 7.962}, "sites": [["Ga", "2a", 0, 0, 0], ["Ge", "2c", 0.5, 0.5, 0], ["F", "2b", 0, 0.5, 0.5], ["F", "4g", 0, 0.2915, 0], ["F", "4i", 0, 0, 0.2342]], "relaxed_in": "r²SCAN", "starting_structure": "a calculated one from the Alexandria database"}, "values": {"infrared_active_lines": 12, "strongest_line_cm-1": null, "as_calculated_for_the_unstable_structure": {"strongest_line_cm-1": 443, "its_intensity_km_per_mol": 724, "total_intensity_km_per_mol": 2893, "highest_polar_longitudinal_frequency_cm-1": 616, "lines": [{"frequency_cm-1": -161, "symmetry": "B3u (∥ a)", "relative_intensity": 68, "raman_active": false, "kinetic_energy": "F 51%, Ge 46%"}, {"frequency_cm-1": -19, "symmetry": "B3g", "relative_intensity": null, "raman_active": true, "kinetic_energy": "F 100%"}, {"frequency_cm-1": 102, "symmetry": "B2u (∥ b)", "relative_intensity": 28, "raman_active": false, "kinetic_energy": "F 50%, Ge 50%"}, {"frequency_cm-1": 113, "symmetry": "B1u (∥ c)", "relative_intensity": 62, "raman_active": false, "kinetic_energy": "F 50%, Ge 49%"}, {"frequency_cm-1": 116, "symmetry": "B3u (∥ a)", "relative_intensity": 0, "raman_active": false, "kinetic_energy": "F 72%, Ge 23%"}, {"frequency_cm-1": 139, "symmetry": "B2u (∥ b)", "relative_intensity": 2, "raman_active": false, "kinetic_energy": "F 94%"}, {"frequency_cm-1": 163, "symmetry": "B2g", "relative_intensity": null, "raman_active": true, "kinetic_energy": "F 100%"}, {"frequency_cm-1": 182, "symmetry": "B1u (∥ c)", "relative_intensity": 10, "raman_active": false, "kinetic_energy": "F 90%"}, {"frequency_cm-1": 193, "symmetry": "B3u (∥ a)", "relative_intensity": 39, "raman_active": false, "kinetic_energy": "Ga 53%, F 46%"}, {"frequency_cm-1": 222, "symmetry": "B1g", "relative_intensity": null, "raman_active": true, "kinetic_energy": "F 100%"}, {"frequency_cm-1": 251, "symmetry": "B3g", "relative_intensity": null, "raman_active": true, "kinetic_energy": "F 100%"}, {"frequency_cm-1": 270, "symmetry": "B2u (∥ b)", "relative_intensity": 8, "raman_active": false, "kinetic_energy": "Ga 48%, F 38%"}, {"frequency_cm-1": 279, "symmetry": "B1u (∥ c)", "relative_intensity": 0, "raman_active": false, "kinetic_energy": "F 53%, Ga 37%"}, {"frequency_cm-1": 377, "symmetry": "Ag", "relative_intensity": null, "raman_active": true, "kinetic_energy": "F 100%", "motion": "stretches Ga–F"}, {"frequency_cm-1": 428, "symmetry": "B2u (∥ b)", "relative_intensity": 56, "raman_active": false, "kinetic_energy": "F 78%, Ga 21%", "motion": "stretches Ga–F"}, {"frequency_cm-1": 443, "symmetry": "B1u (∥ c)", "relative_intensity": 100, "raman_active": false, "kinetic_energy": "F 67%, Ga 31%", "motion": "stretches Ga–F"}, {"frequency_cm-1": 549, "symmetry": "B3u (∥ a)", "relative_intensity": 27, "raman_active": false, "kinetic_energy": "F 91%", "motion": "stretches Ga–F"}, {"frequency_cm-1": 553, "symmetry": "Ag", "relative_intensity": null, "raman_active": true, "kinetic_energy": "F 100%", "motion": "stretches Ga–F"}]}}, "ground_state": {"method": "r²SCAN", "program": "dft", "energy_above_hull_meV_per_atom": 119, "magnetic_order": "none"}, "notes_on_the_results": {"notes": ["No line or strength counts as a value, since the structure is unstable.", "The Born charges, as means over directions and each element's atoms, are 3.51 for Ga, 3.26 for Ge and −1.35 for F. A line's dipole needn't follow from the mean Born charges, since their principal values run from 2.15 to 3.81 for Ge and from −2.79 to −0.55 for F.", "An imaginary frequency means that in r²SCAN the crystal would distort along that vibration. Moving the atoms along the vibration at 161i cm⁻¹ would lower the space group to Imm2."]}, "run_times": {"this_property": ["r²SCAN DFPT Γ-point phonons, permittivity and Born charges with their ground state (7 atoms, 96 k-points, further k-points of its own for the field's response): 22 s on 16 vCPUs (Intel Xeon)."]}}